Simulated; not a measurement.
{"series": "Ir(CH2CHCH2)* + O* → Ir* + CH2CH(CH2)O*, on the clean faces of conductors", "what_changes": "the face", "about": "These values are gathered from the members' own records, and the series may have further members that aren't given here. A pair of members is compared in the methods that have both. The methods disagree on it if two put it in opposite orders, each by more than any stated margin, and it's otherwise too close to tell if one is within that margin. Signs are counted likewise. A percentage is null where the mean size is within the margin. Agreement between methods doesn't show that they're right.", "quantities": [{"quantity": "the reaction's energy, in eV", "methods_and_checks": ["Plane-wave PAW DFT. rev-vdW-DF2 made the structures and vibrations, from starts that learned potentials proposed, and r²SCAN+rVV10, optB88-vdW and RPBE are single points on those structures. optB88-vdW is close kin to rev-vdW-DF2, so their agreement shows little, and RPBE has no dispersion, so it binds large fragments too weakly. A star marks what is adsorbed. Each fragment is alone in its cell on a clean face, where a film that grows is crowded and rough. Energies are electronic, with no zero-point energy unless they say so. Against 9 binding energies of H, O and small molecules on Ru, Rh and Ir, derived from measurements, the mean absolute error was 0.33 eV (29% of the mean size) in rev-vdW-DF2, 0.49 (43%) in r²SCAN+rVV10, 0.33 (29%) in optB88-vdW and 0.29 (25%) in RPBE. In rev-vdW-DF2, all of them were too strong. RPBE's error is mostly that of NH₃ and two alkanes, which it binds too weakly or not at all. In rev-vdW-DF2, 7 differences between them of over 0.2 eV (0.61 on average) were 25% off, and 100% had the right sign. So rev-vdW-DF2 missed our pass mark (0.2 eV and 25%, with differences under 50% off and 85% right in sign). Trends between faces are barely tested. No measured case had a halogen, a precursor or a large ligand, or was on Mo or a compound. In all 26 whole reactions that were checked against tabulated enthalpies (of metal halides, carbonyls and RuO₄), all four methods put the way from the gaseous precursor to the film too far uphill, by a mean 1.6 to 1.9 eV a molecule (47% to 57% of the mean size). Their spread doesn't show this error, and how it's shared among the steps is unknown."], "members": [{"member": "Ir(100)", "rev-vdW-DF2": 0.22, "r²SCAN+rVV10": 0.24, "optB88-vdW": 0.21, "RPBE": 0.35}, {"member": "Ir(111)", "rev-vdW-DF2": 0.95, "r²SCAN+rVV10": 1.02, "optB88-vdW": 0.94, "RPBE": 1.4}, {"member": "Ir(211)", "rev-vdW-DF2": 1.26, "r²SCAN+rVV10": 1.36, "optB88-vdW": 1.23, "RPBE": 1.44}], "agreement": {"margin": 0.05, "all methods but RPBE": {"on_each_member's_sign": {"agree": 3, "disagree": 0}, "on_each_pair's_order": {"agree": 3, "disagree": 0}}, "all methods": {"on_each_member's_sign": {"agree": 3, "disagree": 0}, "on_each_pair's_order": {"agree": 2, "disagree": 0, "too_close_to_tell": 1}}, "r²SCAN+rVV10 against rev-vdW-DF2": {"on_each_member's_sign": {"agree": 3, "disagree": 0}, "on_each_pair's_order": {"agree": 3, "disagree": 0}, "mean_difference": 0.0633, "mean_absolute_difference_as_percent_of_the_mean_size": 7.8, "mean_absolute_difference_in_changes_between_members_as_percent_of_their_mean_size": 7.7}, "optB88-vdW against rev-vdW-DF2": {"on_each_member's_sign": {"agree": 3, "disagree": 0}, "on_each_pair's_order": {"agree": 3, "disagree": 0}, "mean_difference": -0.0167, "mean_absolute_difference_as_percent_of_the_mean_size": 2.1, "mean_absolute_difference_in_changes_between_members_as_percent_of_their_mean_size": 1.9}, "RPBE against rev-vdW-DF2": {"on_each_member's_sign": {"agree": 3, "disagree": 0}, "on_each_pair's_order": {"agree": 2, "disagree": 0, "too_close_to_tell": 1}, "mean_difference": 0.253, "mean_absolute_difference_as_percent_of_the_mean_size": 31.3, "mean_absolute_difference_in_changes_between_members_as_percent_of_their_mean_size": 30.8}}}, {"quantity": "the barrier, as the rise from the reactants to the highest of them, the top and the products, in eV", "methods_and_checks": ["Plane-wave PAW DFT. rev-vdW-DF2 made the structures and vibrations, from starts that learned potentials proposed, and r²SCAN+rVV10, optB88-vdW and RPBE are single points on those structures. optB88-vdW is close kin to rev-vdW-DF2, so their agreement shows little, and RPBE has no dispersion, so it binds large fragments too weakly. A star marks what is adsorbed. Each fragment is alone in its cell on a clean face, where a film that grows is crowded and rough. Energies are electronic, with no zero-point energy unless they say so. Against 15 barriers of small molecules on Ru, Rh, Ir and NiAl, derived from measurements (three are those of functionals that match molecular beams, one of them RPBE), the mean absolute error was 0.41 eV (46% of the mean size) in rev-vdW-DF2, 0.50 (55%) in r²SCAN+rVV10, 0.35 (39%) in optB88-vdW and 0.16 (18%) in RPBE. On average rev-vdW-DF2 put the 7 from the gas 0.56 eV (77%) too low, the 5 splittings on the surface 0.29 eV (31%) too low and the 3 recombinations 0.28 eV (22%) too high. In rev-vdW-DF2, 29 differences between them of over 0.2 eV (0.87 on average) were 58% off, and 86% had the right sign. So rev-vdW-DF2 missed our pass mark (0.2 eV and 25%, with differences under 50% off and 85% right in sign). RPBE met it. Trends between faces are barely tested. No measured case had a halogen, a precursor or a large ligand, or was on Mo or a silicide. In all 26 whole reactions that were checked against tabulated enthalpies (of metal halides, carbonyls and RuO₄), all four methods put the way from the gaseous precursor to the film too far uphill, by a mean 1.6 to 1.9 eV a molecule (47% to 57% of the mean size). Their spread doesn't show this error, and how it's shared among the steps is unknown."], "members": [{"member": "Ir(100)", "note": "The Ir–C distance is already 2.59 Å in the minimum before this saddle, which is past what counts as a bond. ", "rev-vdW-DF2": 1.27, "r²SCAN+rVV10": 1.33, "optB88-vdW": 1.28, "RPBE": 1.47}, {"member": "Ir(111)", "rev-vdW-DF2": 1.69, "r²SCAN+rVV10": 1.78, "optB88-vdW": 1.67, "RPBE": 2.16}, {"member": "Ir(211)", "rev-vdW-DF2": 2.46, "r²SCAN+rVV10": 2.6, "optB88-vdW": 2.44, "RPBE": 2.68}], "agreement": {"margin": 0.05, "all methods but RPBE": {"on_each_member's_sign": {"agree": 3, "disagree": 0}, "on_each_pair's_order": {"agree": 3, "disagree": 0}}, "all methods": {"on_each_member's_sign": {"agree": 3, "disagree": 0}, "on_each_pair's_order": {"agree": 3, "disagree": 0}}, "r²SCAN+rVV10 against rev-vdW-DF2": {"on_each_member's_sign": {"agree": 3, "disagree": 0}, "on_each_pair's_order": {"agree": 3, "disagree": 0}, "mean_difference": 0.0967, "mean_absolute_difference_as_percent_of_the_mean_size": 5.4, "mean_absolute_difference_in_changes_between_members_as_percent_of_their_mean_size": 6.7}, "optB88-vdW against rev-vdW-DF2": {"on_each_member's_sign": {"agree": 3, "disagree": 0}, "on_each_pair's_order": {"agree": 3, "disagree": 0}, "mean_difference": -0.01, "mean_absolute_difference_as_percent_of_the_mean_size": 0.9, "mean_absolute_difference_in_changes_between_members_as_percent_of_their_mean_size": 2.5}, "RPBE against rev-vdW-DF2": {"on_each_member's_sign": {"agree": 3, "disagree": 0}, "on_each_pair's_order": {"agree": 3, "disagree": 0}, "mean_difference": 0.297, "mean_absolute_difference_as_percent_of_the_mean_size": 16.4, "mean_absolute_difference_in_changes_between_members_as_percent_of_their_mean_size": 22.7}}}]}